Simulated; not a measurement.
{"formula": "BaCu4As2", "space_group": "R-3m", "property": "band gap", "method": {"name": "HSE06, without phonons or spin–orbit coupling", "program": "dft", "known_error": "In our tests HSE06 closed several narrow gaps, of up to 0.3 eV, and an optical one of 0.75 eV. A zero can also be false where the real crystal has a lower symmetry."}, "notes": ["The remaining notes are on the crystal's structure and ground state.", "A real form can lie above another if it is made at high pressure or temperature. DFT can also misrank two forms, as r²SCAN puts rutile above anatase, and hcp Co above bcc."], "caution": "The crystal's structure or ground state is in some doubt; see the notes after the results.", "values": {"band_gap_eV": 0.0}, "structure": {"cell": {"a": 4.189, "c": 24.704}, "sites": [["Ba", "3a", 0, 0, 0], ["Cu", "6c", 0, 0, 0.1445], ["Cu", "6c", 0, 0, 0.4442], ["As", "6c", 0, 0, 0.2428]], "relaxed_in": "r²SCAN", "starting_structure": "a measured one from the Crystallography Open Database"}, "ground_state": {"method": "r²SCAN", "program": "dft", "energy_above_hull_meV_per_atom": 47, "band_gap_eV": 0.0, "magnetic_order": "none"}, "notes_on_the_results": {"notes": ["The remaining notes are on the crystal's structure and ground state.", "Another structure of this formula, one from Alexandria in space group Cmmm, lies 29 meV per atom below the crystal."]}, "run_times": {"this_property": ["HSE06 single point with band energies (7 atoms, 196 k-points, bands at 1 k-point): 71 s on 16 vCPUs (AMD EPYC)."]}}